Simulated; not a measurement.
{"formula": "LiTlThCl6", "space_group": "P-31c", "property": "electric field gradients and quadrupole couplings", "method": {"name": "r²SCAN+rVV10", "program": "dft", "known_error": "In our tests on 74 crystals, 83 quadrupole couplings of various elements lay typically 10% from the measured ones, and within 25% four times in five, though small ones can be far off."}, "notes": ["The gradients are for atoms at rest. Vzz is the tensor's principal value of largest size. A coupling is the size of eQVzz/h, for the isotope's tabulated quadrupole moment Q (Stone, IAEA, INDC(NDS)-0833, 2021).", "Spin–orbit coupling is left out, which can move the gradients at and beside Tl and Th. In our tests it moved some heavy elements' by next to nothing, and Bi's in Bi₂Se₃ by over half.", "We haven't compared a gradient at Tl and Th with measurement, so the known error doesn't cover it.", "The remaining notes are on the crystal's structure and ground state.", "Without spin–orbit coupling, the gap in r²SCAN+rVV10 of a halide of Tl or Pb is typically about 10% too narrow.", "With spin–orbit coupling a gap in r²SCAN+rVV10 is usually too narrow, so it needn't be nearer the real one than the gap without."], "caution": "Some of these results are doubtful; see the notes after them.", "values": {"sites": {"Li": {"Vzz_1e21_V_per_m2": -0.018, "asymmetry": 0.0, "isotope": "7Li", "quadrupole_coupling_size_MHz": 0.018, "highest_NQR_line_MHz": 0.009}, "Tl": {"Vzz_1e21_V_per_m2": -1.39, "asymmetry": 0.0}, "Th": {"Vzz_1e21_V_per_m2": 3.56, "asymmetry": 0.0, "isotope": "229Th", "quadrupole_coupling_size_MHz": 268, "highest_NQR_line_MHz": 80.4}, "Cl": {"Vzz_1e21_V_per_m2": -2.6, "asymmetry": 0.92, "Vzz_axis": "at 80° to its shortest bond (to Li)", "isotope": "35Cl", "quadrupole_coupling_size_MHz": 5.14, "highest_NQR_line_MHz": 2.91}}}, "structure": {"cell": {"a": 6.832, "c": 13.502}, "sites": [["Li", "2c", "1/3", "2/3", 0.25], ["Tl", "2b", 0, 0, 0], ["Th", "2d", "2/3", "1/3", 0.25], ["Cl", "12i", 0.0123, 0.3782, 0.1378]], "relaxed_in": "r²SCAN+rVV10", "starting_structure": "a calculated one from the Alexandria database"}, "ground_state": {"method": "r²SCAN+rVV10", "program": "dft", "energy_above_hull_meV_per_atom": 64, "magnetic_order": "none"}, "notes_on_the_results": {"notes": ["By Löwdin's projections, Cl's p orbital along the axis of Vzz holds 1.86 electrons, and the two across it 1.79 each on average. These counts move charge from anions to cations, so they compare only between sites with like neighbours, and to about 0.03 electron. In our tests an imbalance of under 0.2 electron followed the gradient poorly.", "Where the asymmetry is near 1, Vzz's sign and axis say little."]}, "run_times": {"this_property": ["r²SCAN+rVV10 single point with electric field gradients (18 atoms, 75 k-points): 44 s on 4 vCPUs (Intel Xeon).", "r²SCAN+rVV10 single point (18 atoms, 75 k-points): 49 s on 4 vCPUs (Intel Xeon).", "Together these used 6.2 vCPU-minutes."]}}